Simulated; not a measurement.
{"formula": "BaScTe2", "space_group": "R-3m", "property": "relaxed structure and formation energy", "method": {"name": "r²SCAN+rVV10", "program": "dft"}, "notes": ["A learned potential took the relaxation's first steps, and DFT finished it. No distortion of lower symmetry was looked for, except any that an order of spins or orbitals brings, so the crystal may be unstable against one.", "The values with spin–orbit coupling rest on a further run, with no atom moved. All the others leave it out.", "The hull is built from a list of measured and predicted phases of these elements, in the same method. Most of those were relaxed by a learned potential and then loosely by DFT, which in a few left the potential's cell as it was.", "In our tests the cohesive energies of 22 transition metals missed by 0.4 eV per atom on average, and a compound carries its elements' errors in proportion.", "The states at the Fermi level are averaged over about 0.1 eV.", "The formation energy is relative to bcc Ba, hcp Sc (ferromagnetic in r²SCAN+rVV10, unlike the real metal; the moments lower that metal by about 40 meV per Sc atom) and trigonal Te.", "Our list of phases has no other structure of this formula, so none was compared."], "structure": {"cell": {"a": 4.421, "c": 22.985}, "sites": [["Ba", "3a", 0, 0, 0], ["Sc", "3b", 0, 0, 0.5], ["Te", "6c", 0, 0, 0.2348]], "relaxed_in": "r²SCAN+rVV10", "before_relaxation": {"source": "a calculated one from the Alexandria database", "space_group": "R-3m", "cell": {"a": 4.462, "c": 23.129}, "sites": [["Ba", "3a", 0, 0, 0], ["Sc", "3b", 0, 0, 0.5], ["Te", "6c", 0, 0, 0.2344]]}}, "values": {"formation_energy_eV_per_atom": -1.65, "energy_above_hull_meV_per_atom": 88, "cohesive_energy_eV_per_atom": 4.51, "band_gap_eV": 0.0, "states_at_fermi_level_per_eV_per_atom": 0.6, "unenhanced_sommerfeld_coefficient_mJ_per_K2_per_mol_of_atoms": 1.42, "density_g_per_cm3": 5.6, "volume_Å3_per_atom": 32.42, "magnetic_order": "none", "formation_energy_with_spin_orbit_eV_per_atom": -1.642, "band_gap_with_spin_orbit_eV": 0.0, "states_at_fermi_level_with_spin_orbit_per_eV_per_atom": 0.6, "dimensions_of_bonding": 3, "is_polar": false, "nearest_neighbours_Å": {"Sc–Te": 2.99, "Ba–Te": 3.41}, "neighbours": {"Ba": "6 Te at 3.41 Å [BaTe₆ octahedron, angles 81 to 99°]", "Sc": "6 Te at 2.99 Å [ScTe₆ octahedron, angles 85 to 95°]", "Te": "3 Sc at 2.99 Å and 3 Ba at 3.41 Å"}, "lowest_mixture_of_other_formulas": [{"formula": "BaTe", "space_group": "Fm-3m", "share_of_atoms": 0.5, "formation_energy_eV_per_atom": -2.114, "structure_is_from": "the Materials Project"}, {"formula": "ScTe", "space_group": "P6_3/mmc", "share_of_atoms": 0.5, "formation_energy_eV_per_atom": -1.363, "structure_is_from": "the Materials Project"}], "energy_above_that_mixture_meV_per_atom": 88}, "notes_on_the_results": {"notes": ["Through its 6 Te, Ba shares edges with 6 Ba and 6 Sc, and corners with 6 Sc. Through its 6 Te, Sc shares edges with 6 Ba and 6 Sc, and corners with 6 Ba.", "No lower state came from starting with parallel or opposed spins."], "on_the_method": {"known_error": "On compounds with a large volume per atom in our tests, it missed measured formation enthalpies by 0.06 eV per atom and volumes by 1.7% on average. Its competing phases and elements may have used any of our builds. Put on one zero, their energies agreed within 0.13 meV per atom in nine of ten, but about one magnetic run in fifty ended in another state."}}, "run_times": {"relaxation_and_ground_state": ["The learned potential PET-MAD, first guess at the structure, which DFT may not use (4 atoms): 13 s on 4 vCPUs (AMD EPYC).", "r²SCAN+rVV10 single point, 6 runs: from 9 s (4 atoms, 75 k-points, spin-polarised) to 14 s (8 atoms, 128 k-points, spin-polarised, light settings) on 4 vCPUs (Intel Xeon), summing to 69 s.", "r²SCAN+rVV10 single point, 2 runs (8 atoms, 128 k-points, spin-polarised, light settings): 4 to 5 s each on 16 vCPUs (AMD EPYC).", "r²SCAN+rVV10 relaxation (4 atoms, 338 k-points, 4 steps): 15 s on 4 vCPUs (Intel Xeon).", "r²SCAN+rVV10 relaxation (4 atoms, 1,728 k-points, 3 steps): 11 s on 16 vCPUs (Intel Xeon).", "r²SCAN+rVV10 single point with band energies (4 atoms, 392 k-points, bands at 180 k-points): 30 s on 4 vCPUs (Intel Xeon).", "r²SCAN+rVV10 single point with density of states (4 atoms, 1,323 k-points): 7 s on 16 vCPUs (AMD EPYC).", "r²SCAN+rVV10+SOC single point with density of states (4 atoms, 1,323 k-points): 11 s on 16 vCPUs (AMD EPYC).", "Together these used 19 vCPU-minutes."]}}